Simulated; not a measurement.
{"formula": "La15GdO24", "space_group": "C2", "property": "relaxed structure and formation energy", "method": {"name": "r²SCAN", "program": "dft", "known_error": "On oxides and halides in our tests, it missed measured formation enthalpies by 0.07 eV per atom and volumes by 1% on average. Its competing phases and elements may have used any of our builds. Put on one zero, their energies agreed within 0.13 meV per atom in nine of ten, but about one magnetic run in fifty ended in another state."}, "notes": ["A learned potential took the relaxation's first steps, and DFT finished it. No distortion of lower symmetry was looked for, except any that an order of spins or orbitals brings, so the crystal may be unstable against one.", "The hull is built from a list of measured and predicted phases of these elements, in the same method. Most of those were relaxed by a learned potential and then loosely by DFT, which in a few left the potential's cell as it was.", "A label such as La1 counts that element's sites, in the structure's order.", "The formation energy is relative to double hcp La, ferromagnetic hcp Gd and O₂ molecules.", "Our list of phases has no other structure of this formula, so none was compared.", "The gap in r²SCAN is typically 20 to 30% too narrow, by our tests.", "r²SCAN can choose the wrong magnetic order, or give one to a crystal that really has none."], "caution": "Some of these results are doubtful; see the notes after them.", "values": {"formation_energy_eV_per_atom": -3.68, "energy_above_hull_meV_per_atom": 5, "cohesive_energy_eV_per_atom": 6.96, "band_gap_eV": 3.91, "gap_is_direct": false, "least_direct_gap_eV": 4.03, "density_g_per_cm3": 5.97, "volume_Å3_per_atom": 18.24, "magnetic_order": "ferromagnetic", "kind_of_order_is_decided_in_this_method": false, "net_moment_μB_per_formula_unit": 7.0, "dimensions_of_bonding": 3, "is_polar": true, "nearest_neighbours_Å": {"Gd–O": 2.32, "La–O": 2.4}, "neighbours": {"La1, La2, La3, La4, La5, La6, La7, La8 and La9": "6 O at 2.40 to 2.52 Å", "Gd": "6 O (2 at 2.32, 2 at 2.34 and 2 at 2.42 Å)", "O1 and O5": "1 Gd at 2.32 to 2.34 Å and 3 La at 2.43 to 2.51 Å", "O2, O3, O4, O6, O7, O8, O10, O11 and O12": "4 La at 2.40 to 2.52 Å", "O9": "3 La (1 at 2.40, 1 at 2.41 and 1 at 2.43 Å) and 1 Gd at 2.42 Å"}, "shortest_distances_of_other_pairs_Å": {"La–Gd": 3.74, "La–La": 3.76}, "lowest_mixture_of_other_formulas": [{"formula": "La2O3", "space_group": "P-3m1", "share_of_atoms": 0.938, "formation_energy_eV_per_atom": -3.683, "structure_is_from": "the Materials Project"}, {"formula": "Gd2O3", "space_group": "Ia-3", "share_of_atoms": 0.062, "formation_energy_eV_per_atom": -3.722, "structure_is_from": "the Materials Project"}], "energy_above_that_mixture_meV_per_atom": 5}, "structure": {"cell": {"a": 16.01, "b": 11.339, "c": 11.338, "beta": 134.86}, "sites": [["La", "2a", 0, 0.0005, 0], ["La", "2a", 0, 0.5, 0], ["La", "2b", 0, 0.5573, 0.5], ["La", "4c", 0.0006, 0.2776, 0.7494], ["La", "4c", 0.0019, 0.7813, 0.7497], ["La", "4c", 0.2198, 0.0301, 0.4716], ["La", "4c", 0.2222, 0.5286, 0.973], ["La", "4c", 0.2493, 0.2775, 0.7768], ["La", "4c", 0.2484, 0.7808, 0.7193], ["Gd", "2b", 0, 0.0606, 0.5], ["O", "4c", 0.0974, 0.9126, 0.4916], ["O", "4c", 0.1025, 0.1506, 0.2134], ["O", "4c", 0.1024, 0.4068, 0.7128], ["O", "4c", 0.1022, 0.6507, 0.9911], ["O", "4c", 0.1256, 0.1346, 0.769], ["O", "4c", 0.129, 0.4184, 0.2776], ["O", "4c", 0.1282, 0.6415, 0.4794], ["O", "4c", 0.1289, 0.9182, 0.9823], ["O", "4c", 0.1348, 0.1758, 0.5162], ["O", "4c", 0.1394, 0.3799, 0.0175], ["O", "4c", 0.1405, 0.6762, 0.7617], ["O", "4c", 0.14, 0.8804, 0.2638]], "relaxed_in": "r²SCAN", "before_relaxation": {"source": "a guess, made by putting other elements into another crystal's structure, and relaxing or resizing it with learned potentials", "space_group": "C2", "cell": {"a": 16.01, "b": 11.329, "c": 11.329, "beta": 134.95}, "sites": [["La", "2a", 0, 0, 0], ["La", "2a", 0, 0.4994, 0], ["La", "2b", 0, 0.5575, 0.5], ["La", "4c", 0.0004, 0.2773, 0.7493], ["La", "4c", 0.0015, 0.7807, 0.7499], ["La", "4c", 0.2197, 0.0298, 0.4716], ["La", "4c", 0.2219, 0.5282, 0.9726], ["La", "4c", 0.2493, 0.2775, 0.7772], ["La", "4c", 0.2485, 0.7803, 0.7194], ["Gd", "2b", 0, 0.0605, 0.5], ["O", "4c", 0.0977, 0.9128, 0.4912], ["O", "4c", 0.1023, 0.1499, 0.2137], ["O", "4c", 0.1022, 0.407, 0.7131], ["O", "4c", 0.102, 0.6501, 0.9906], ["O", "4c", 0.1263, 0.1353, 0.7698], ["O", "4c", 0.1294, 0.4173, 0.2777], ["O", "4c", 0.1286, 0.6418, 0.4799], ["O", "4c", 0.129, 0.9178, 0.9823], ["O", "4c", 0.1347, 0.1758, 0.5163], ["O", "4c", 0.1391, 0.3798, 0.0174], ["O", "4c", 0.14, 0.6762, 0.7612], ["O", "4c", 0.1399, 0.88, 0.2634]]}}, "notes_on_the_results": {"notes": ["Through its 6 O, each La shares edges with 5 to 6 La and 0 to 1 Gd, and corners with 5 to 6 La (La–O–La 120 to 125°) and 0 to 1 Gd. Through its 6 O, Gd shares edges with 6 La, and corners with 6 La.", "The relaxed crystal is itself among the listed phases, one built by analogy with a form of SmY₁₅O₂₄.", "The magnetic order is undecided, since the lowest states are too close to rank with confidence. The spins lie 9.8 Å or more apart and hardly couple, so they would be paramagnetic at all but the lowest temperatures.", "The band gap runs from the top of the valence bands at the zone-boundary point k = (1, 0, 0) in the majority spin to the bottom of the conduction bands at Γ in the other. The least direct gap within one spin lies at Γ. Here k is in the reciprocal axes of the conventional cell."]}, "run_times": {"relaxation_and_ground_state": ["The learned potential PET-OMat, first guess at the structure, which DFT may not use (40 atoms): 9 s on 4 vCPUs (AMD EPYC).", "r²SCAN single point, 12 runs (spin-polarised): from 19 s (40 atoms, 18 k-points, light settings) to 2.2 min (80 atoms, 32 k-points) on 16 vCPUs (AMD EPYC), summing to 10 min.", "r²SCAN relaxation (40 atoms, 16 k-points, spin-polarised, 6 steps): 50 s on 16 vCPUs (AMD EPYC).", "r²SCAN single point with band energies, 2 runs (40 atoms, 4×4×4 k-mesh, spin-polarised): 82 s (bands at 10 k-points) and 3.2 min (bands at 53 k-points) on 16 vCPUs (AMD EPYC).", "Together these used 4.2 vCPU-hours."]}}